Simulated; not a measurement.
{"formula": "TiMnCu4In2", "space_group": "P4/mmm", "property": "orbital make-up of the electronic states", "method": {"name": "r²SCAN, with Löwdin's projections of the states", "program": "our DFT code", "known_error": "In our tests on 61 crystals, our DFT code and VASP agreed within 0.05 eV on a centre and 1 point on a share nine times in ten, but another choice of orbitals often changes a share by 10 to 60% of itself, and typically moves a centre by 0.1 eV, or by 0.3 for an early metal's d and 0.7 for a metal's p."}, "notes": ["Our DFT code projects the states on free atoms' orbitals, made orthogonal by Löwdin's method, and our own script averages over energy, so counts and shares are approximate.", "A shell's centre is the mean energy of the middle 80% of its filled states, over all its element's atoms, and its marks are the means around their 10% and 90% points. Its count includes its share of the bonds, so a formally empty shell has one too.", "Energies are from the Fermi level, and states are counted down to −12 eV, or −17 for Ti 3d, In 5s and In 5p. A shell may have gaps between its marks, so its centre is a mean and needn't be a level. Weight in a distant band can pull a mark far out, and the centre too.", "Densities of states are of both spins, and are converged to about 5%, except beside narrow peaks and in dips. Those at the Fermi level are averaged over about 0.1 eV, so beside a steep edge they take in its tail.", "The rest of the states lies in shells that aren't named, such as most elements' outer s, or in no orbital, as between the atoms. Most metals' empty p shells aren't projected on, so their neighbours' counts and shares take in part of that weight.", "These states are calculated without spin–orbit coupling, which would split In 5p.", "The remaining notes are on the crystal's structure and ground state.", "r²SCAN can give a metal moments that are too large, or that the real one lacks, and can choose the wrong order."], "structure": {"cell": {"a": 4.391, "c": 6.156}, "sites": [["Ti", "1a", 0, 0, 0], ["Mn", "1d", 0.5, 0.5, 0.5], ["Cu", "4i", 0, 0.5, 0.2493], ["In", "1b", 0, 0, 0.5], ["In", "1c", 0.5, 0.5, 0]], "relaxed_in": "r²SCAN", "starting_structure": "a calculated one from the Open Quantum Materials Database"}, "values": {"filled_shells": {"Ti 3d": {"electrons_per_atom": 3.0, "centre_eV": -1.82, "lower_mark_eV": -4.9, "upper_mark_eV": -0.2}, "Mn 3d": {"electrons_per_atom": 5.6, "centre_eV": -3.32, "lower_mark_eV": -4.8, "upper_mark_eV": -1.4}, "Cu 3d": {"electrons_per_atom": 9.7, "centre_eV": -3.53, "lower_mark_eV": -4.4, "upper_mark_eV": -2.6}, "In 5s": {"electrons_per_atom": 1.3, "centre_eV": -6.78, "lower_mark_eV": -9.0, "upper_mark_eV": -2.2}, "In 5p": {"electrons_per_atom": 3.0, "centre_eV": -3.45, "lower_mark_eV": -6.5, "upper_mark_eV": -0.8}}, "states_at_the_fermi_level_per_eV_per_atom": 0.4, "mean_states_per_eV_per_atom_in_ranges_from_the_fermi_level": {"−1.5 to 0 eV": 0.46, "−0.3 to 0 eV": 0.39, "0 to 0.3 eV": 0.36, "0 to 1.5 eV": 0.63}, "shares_at_the_fermi_level_percent": {"Ti 3d": 50, "In 5p": 13, "Mn 3d": 11, "Cu 3d": 11, "In 5s": 1, "the rest": 14}, "states_at_the_fermi_level_per_eV_per_atom_of_its_element": {"Ti 3d": 1.57, "Mn 3d": 0.34, "Cu 3d": 0.084, "In 5s": 0.018, "In 5p": 0.21}}, "ground_state": {"method": "r²SCAN", "program": "our DFT code", "energy_above_hull_meV_per_atom": 26, "magnetic_order": "ferromagnetic"}, "notes_on_the_results": {"notes": ["Within 1.5 eV of the Fermi level the density of states, per eV and atom and averaged over about 0.1 eV, is highest (1.17) at +1.45 eV. Within 1.5 eV of the Fermi level it is lowest (0.34) at +0.25 eV."]}, "run_times": {"this_property": ["Our DFT code, r²SCAN single point with density of states (8 atoms, 384 k-points, 2,475-point k-mesh for the density of states, spin-polarised): 40 s on 16 vCPUs (Intel Xeon)."]}}